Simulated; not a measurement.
{"material": "amorphous BaTiO₃ on GaN", "family": "amorphous insulators on GaN and silicon carbide", "design": {"channel": "GaN", "host": "Ti", "guest": "Ba", "share": 0.5, "nitrogen": 0}, "what": "one cell of amorphous BaTiO₃", "formula": "Ba20Ti20O60", "method": "Quenched from the melt with the learned potential PET-MAD, which also gave the vibrations, and relaxed with its cell in r²SCAN (our DFT code). The gap with vibrations is from one snapshot, so its difference from the gap at rest is noisy. A gap is at Γ. It passes over one filled level for every 20 anions, and up to as many empty ones that are spread over fewer than ten atoms. The optical permittivity is from r²SCAN in VASP.", "check_against_measurements": {"summary": "Barriers for holes were compared with 18 photoemission values from three groups, mostly of simple oxides on GaN. A change of insulator within one group's values was 0.63 eV off, against 1.03 eV for predicting no change, but among the metal oxides alone it was hardly better than predicting no change. Barriers for electrons failed the same check (1.6 eV off, no better than no change), and oxynitrides, the interface's own dipole and the other properties are unchecked.", "properties": {"barrier for holes": {"bar": "missed, with an error in a change of 0.63 eV, where 0.5 was allowed and predicting no change gives 1.03", "least_change_taken_as_resolved": "0.65 eV"}}, "failed": {"barrier for electrons": "an error in a change of 1.63 eV, against a bar of 0.50 and 1.60 for predicting no change"}}, "known_limit": "Against 12 measured cases on GaN and SiC, ten of this method's conduction edges were within about 0.8 eV, as often high as low. MgO's was about 3 eV too low, and that of an oxide of Al and Ti 1.5 eV too high. So a change in the barrier for electrons between insulators was no better than predicting none.", "caveats": ["By our own rule, a cell is partly crystallised if its cations' strongest Bragg peak is over half a perfect crystal's. Glassy ones have 0.15 to 0.4 of it, and some lie between.", "The hybrid's gaps of these glasses can miss those of real films by about 2 eV either way. Silica's is 9.9 eV against a measured 8.9 (Afanas'ev and Stesmans, 2000), and MgO's barriers on GaN are 2.3 eV for holes and 0.1 for electrons, against a measured 1.2 and 2.8 (Supardan and colleagues, 2019)."], "quench_ps": 13.8, "partly_crystallised": false, "density_g_cm3": 4.22, "optical_permittivity_zz": 3.421, "gap_ev": {"r2scan": 4.023, "hse06": 5.171, "dielectric_dependent_pbe0": 6.243, "dielectric_dependent_pbe0_with_vibrations": 5.769}, "cations": {"Ba": {"anions_around": 6.3, "median_bond_angstrom": 2.727}, "Ti": {"anions_around": 4.65, "median_bond_angstrom": 1.861}}, "largest_force_left_ev_angstrom": 0.044, "structure_from_learned_potential": {"lattice_angstrom": [[12.245, 0.0, 0.0], [0.0, 12.245, 0.0], [0.0, 0.0, 12.245]], "sites_fractional": [["Ba", 0.6818, 0.5321, 0.5244], ["Ba", 0.5986, 0.1631, 0.9442], ["Ba", 0.9735, 0.7886, 0.0097], ["Ti", 0.7828, 0.4875, 0.2371], ["Ti", 0.1487, 0.1611, 0.2243], ["O", 0.7571, 0.375, 0.1462], ["O", 0.3093, 0.1135, 0.849], ["Ba", 0.5166, 0.5477, 0.8252], ["O", 0.5647, 0.7386, 0.0901], ["O", 0.6631, 0.7678, 0.7958], ["O", 0.0594, 0.1333, 0.8781], ["O", 0.7494, 0.15, 0.5117], ["O", 0.3914, 0.8295, 0.6524], ["Ba", 0.5866, 0.9487, 0.6593], ["O", 0.1565, 0.8531, 0.6311], ["O", 0.9283, 0.9922, 0.9842], ["O", 0.7351, 0.4144, 0.354], ["O", 0.4892, 0.5792, 0.4646], ["Ti", 0.4277, 0.6683, 0.0896], ["O", 0.4113, 0.256, 0.0267], ["Ti", 0.874, 0.4821, 0.6922], ["O", 0.8091, 0.9417, 0.3716], ["Ba", 0.4841, 0.4489, 0.2803], ["O", 0.251, 0.2901, 0.242], ["Ti", 0.2764, 0.7953, 0.5673], ["O", 0.5864, 0.2478, 0.3388], ["Ti", 0.2179, 0.3159, 0.3954], ["Ba", 0.8515, 0.4086, 0.958], ["O", 0.7035, 0.7316, 0.4355], ["O", 0.9364, 0.4929, 0.2837], ["O", 0.9485, 0.5565, 0.5894], ["O", 0.3915, 0.6391, 0.2268], ["O", 0.3162, 0.4471, 0.4066], ["Ti", 0.4853, 0.9003, 0.0781], ["O", 0.5736, 0.359, 0.7928], ["Ti", 0.8115, 0.79, 0.3576], ["Ti", 0.1804, 0.1957, 0.8142], ["Ti", 0.6523, 0.8792, 0.9174], ["O", 0.0258, 0.0948, 0.157], ["O", 0.964, 0.0732, 0.5289], ["Ba", 0.9223, 0.2965, 0.4482], ["O", 0.7844, 0.7749, 0.2061], ["O", 0.7627, 0.7842, 0.9846], ["O", 0.1414, 0.9306, 0.01], ["O", 0.6252, 0.9499, 0.0582], ["Ba", 0.1496, 0.4391, 0.6818], ["Ba", 0.8105, 0.0139, 0.1664], ["Ti", 0.328, 0.1443, 0.9999], ["O", 0.6651, 0.1683, 0.1398], ["O", 0.0844, 0.6674, 0.1826], ["Ba", 0.2456, 0.4052, 0.0482], ["O", 0.5118, 0.0986, 0.4964], ["O", 0.7527, 0.5598, 0.7473], ["Ba", 0.878, 0.0829, 0.7788], ["O", 0.2545, 0.6401, 0.5454], ["O", 0.301, 0.2222, 0.4664], ["O", 0.8012, 0.939, 0.6125], ["O", 0.374, 0.4679, 0.6495], ["O", 0.6642, 0.5808, 0.213], ["Ti", 0.8324, 0.0246, 0.4985], ["Ti", 0.712, 0.6806, 0.0995], ["Ti", 0.6111, 0.2036, 0.4851], ["O", 0.9382, 0.7493, 0.4159], ["O", 0.097, 0.2109, 0.3562], ["O", 0.1168, 0.3936, 0.4771], ["O", 0.6067, 0.1589, 0.7008], ["Ba", 0.4066, 0.2528, 0.6593], ["Ti", 0.0596, 0.0529, 0.0131], ["Ba", 0.1674, 0.0528, 0.5], ["Ti", 0.361, 0.5336, 0.52], ["O", 0.4018, 0.0268, 0.0495], ["O", 0.9061, 0.7082, 0.8296], ["O", 0.1697, 0.2025, 0.6721], ["O", 0.8567, 0.5919, 0.108], ["O", 0.4563, 0.9075, 0.2215], ["O", 0.2168, 0.3307, 0.8525], ["O", 0.2247, 0.0489, 0.2725], ["O", 0.1941, 0.1695, 0.0591], ["O", 0.4077, 0.5511, 0.0051], ["Ba", 0.3029, 0.8884, 0.8513], ["Ba", 0.2298, 0.8448, 0.2136], ["Ba", 0.9516, 0.7794, 0.6296], ["Ti", 0.9942, 0.5545, 0.1568], ["O", 0.6992, 0.5892, 0.9657], ["O", 0.8235, 0.189, 0.2936], ["O", 0.5031, 0.8826, 0.9031], ["O", 0.5854, 0.3271, 0.5612], ["O", 0.7003, 0.9927, 0.846], ["O", 0.3561, 0.7921, 0.0467], ["Ba", 0.5054, 0.7676, 0.3646], ["Ba", 0.0819, 0.5957, 0.4127], ["O", 0.7979, 0.3677, 0.631], ["Ba", 0.4284, 0.11, 0.291], ["Ti", 0.7113, 0.2577, 0.2433], ["Ti", 0.6761, 0.2887, 0.7166], ["Ti", 0.764, 0.6764, 0.8529], ["O", 0.9695, 0.4327, 0.7866], ["O", 0.0427, 0.4584, 0.0619], ["O", 0.293, 0.8509, 0.4323], ["O", 0.7675, 0.2517, 0.8317]]}, "structure_after_r2scan": {"lattice_angstrom": [[12.277, -0.188, -0.049], [-0.188, 12.239, -0.083], [-0.049, -0.083, 12.218]], "sites_fractional": [["Ba", 0.6839, 0.5322, 0.5253], ["Ba", 0.5976, 0.162, 0.9435], ["Ba", 0.9709, 0.789, 0.0156], ["Ti", 0.782, 0.4889, 0.2359], ["Ti", 0.149, 0.1608, 0.2257], ["O", 0.7576, 0.374, 0.1447], ["O", 0.3097, 0.1152, 0.8487], ["Ba", 0.5192, 0.5438, 0.8234], ["O", 0.5653, 0.7352, 0.0877], ["O", 0.6608, 0.7644, 0.7932], ["O", 0.0598, 0.1325, 0.8773], ["O", 0.7476, 0.1471, 0.5126], ["O", 0.3889, 0.8371, 0.6554], ["Ba", 0.5846, 0.9485, 0.6575], ["O", 0.1559, 0.8514, 0.6299], ["O", 0.9262, 0.9917, 0.9824], ["O", 0.7299, 0.4173, 0.3518], ["O", 0.4919, 0.5834, 0.4697], ["Ti", 0.4266, 0.6655, 0.0863], ["O", 0.4136, 0.2545, 0.0305], ["Ti", 0.8753, 0.4875, 0.6925], ["O", 0.8042, 0.9414, 0.3695], ["Ba", 0.4861, 0.4487, 0.2827], ["O", 0.2521, 0.2903, 0.2446], ["Ti", 0.2765, 0.7964, 0.5679], ["O", 0.5861, 0.2476, 0.3427], ["Ti", 0.2181, 0.3169, 0.3978], ["Ba", 0.8549, 0.4088, 0.958], ["O", 0.7065, 0.726, 0.4279], ["O", 0.935, 0.4936, 0.2849], ["O", 0.9462, 0.5618, 0.5871], ["O", 0.395, 0.6338, 0.2243], ["O", 0.3206, 0.4475, 0.4083], ["Ti", 0.4854, 0.899, 0.0759], ["O", 0.5767, 0.3553, 0.7976], ["Ti", 0.8137, 0.7901, 0.3527], ["Ti", 0.1822, 0.1957, 0.8145], ["Ti", 0.6496, 0.8764, 0.9149], ["O", 0.0243, 0.0971, 0.1557], ["O", 0.9621, 0.0751, 0.528], ["Ba", 0.9235, 0.2969, 0.4488], ["O", 0.791, 0.7755, 0.2003], ["O", 0.761, 0.7847, 0.9826], ["O", 0.139, 0.9319, 0.0094], ["O", 0.6257, 0.9487, 0.0561], ["Ba", 0.1519, 0.44, 0.6848], ["Ba", 0.8076, 0.0171, 0.1653], ["Ti", 0.3293, 0.1418, 0.0015], ["O", 0.6564, 0.1667, 0.1428], ["O", 0.0857, 0.6692, 0.1868], ["Ba", 0.2453, 0.4023, 0.0517], ["O", 0.5084, 0.0978, 0.4969], ["O", 0.7521, 0.5596, 0.7457], ["Ba", 0.8758, 0.0823, 0.7782], ["O", 0.2583, 0.6396, 0.5508], ["O", 0.2987, 0.2246, 0.4693], ["O", 0.7984, 0.9384, 0.6115], ["O", 0.3771, 0.4674, 0.6517], ["O", 0.6642, 0.5789, 0.2068], ["Ti", 0.8297, 0.024, 0.498], ["Ti", 0.7115, 0.678, 0.0957], ["Ti", 0.611, 0.2021, 0.4869], ["O", 0.9405, 0.7551, 0.4127], ["O", 0.0968, 0.2099, 0.3577], ["O", 0.1182, 0.3964, 0.4779], ["O", 0.6066, 0.1577, 0.7022], ["Ba", 0.4079, 0.252, 0.6603], ["Ti", 0.0585, 0.0529, 0.012], ["Ba", 0.1654, 0.0528, 0.4988], ["Ti", 0.3638, 0.535, 0.5235], ["O", 0.4019, 0.0232, 0.0467], ["O", 0.9056, 0.7135, 0.8285], ["O", 0.1702, 0.2023, 0.6723], ["O", 0.8595, 0.5907, 0.107], ["O", 0.4581, 0.9072, 0.2203], ["O", 0.2173, 0.3324, 0.854], ["O", 0.2227, 0.0492, 0.2737], ["O", 0.1967, 0.1688, 0.0601], ["O", 0.4038, 0.5495, 0.9984], ["Ba", 0.2999, 0.8879, 0.8526], ["Ba", 0.2323, 0.844, 0.2134], ["Ba", 0.9471, 0.7836, 0.6287], ["Ti", 0.9951, 0.5545, 0.159], ["O", 0.7013, 0.5872, 0.9635], ["O", 0.82, 0.1928, 0.2924], ["O", 0.5007, 0.8767, 0.9021], ["O", 0.59, 0.3259, 0.5656], ["O", 0.6966, 0.9914, 0.8443], ["O", 0.355, 0.7884, 0.0466], ["Ba", 0.5082, 0.7665, 0.3615], ["Ba", 0.0806, 0.6001, 0.417], ["O", 0.8027, 0.3674, 0.633], ["Ba", 0.4285, 0.1099, 0.289], ["Ti", 0.708, 0.2598, 0.2435], ["Ti", 0.6777, 0.2884, 0.7188], ["Ti", 0.7639, 0.6789, 0.8515], ["O", 0.9723, 0.4455, 0.7883], ["O", 0.044, 0.4563, 0.0663], ["O", 0.2934, 0.8474, 0.4315], ["O", 0.77, 0.2508, 0.8328]]}, "run_times": ["r²SCAN and HSE06 on the channel's crystal in our DFT code (4 atoms): 11 s on 16 vCPUs (Intel Xeon).", "melt, quench and vibrations of the glass with PET-MAD, 6 runs (100 atoms): 1,839 to 3,179 s each on 4 vCPUs (AMD EPYC).", "r²SCAN relaxation of the glass in our DFT code, 6 runs (100 atoms): 161 to 1,033 s each on 16 vCPUs (AMD EPYC, Intel Xeon).", "levels of the glass in our DFT code, once with HSE06 and twice with dielectric-dependent PBE0, 6 runs (100 atoms): 462 to 707 s each on 16 vCPUs (AMD EPYC, Intel Xeon).", "melt and quench of the insulator on the channel with PET-MAD, 10 runs (277 atoms): 1,230 to 12,108 s each on 16 vCPUs (AMD EPYC, Intel Xeon).", "r²SCAN relaxation of the stack in our DFT code, 10 runs (367 atoms): 346 to 1,459 s each on 16 vCPUs (AMD EPYC, Intel Xeon)."]}